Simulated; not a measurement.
{"formula": "C10H12I2N2", "space_group": "P-1", "property": "effective masses", "method": {"name": "r²SCAN+rVV10 without spin–orbit coupling or phonons, as the bare bands' conductivity masses, averaged over each edge's carriers at 300 K", "program": "The DFT code and BoltzTraP2 26.3.1"}, "notes": ["A carrier's mass is the harmonic mean over directions.", "The distance to the next band is the least at one k-point, among the states within 0.1 eV of the edge.", "Spin–orbit coupling on its heavy atoms can change the masses markedly.", "Values are capped at 50 mₑ. A heavier mass is only rough, and the interpolation's noise can make it far too light.", "Coordinates of k are in the reciprocal axes of the conventional cell.", "The remaining notes are on the crystal's structure and ground state.", "In a crystal of molecules, the gap in r²SCAN+rVV10 was typically 35 to 45% narrower than by G₀W₀ in our tests.", "With spin–orbit coupling a gap in r²SCAN+rVV10 is usually too narrow, so it needn't be nearer the real one than the gap without."], "structure": {"cell": {"a": 7.161, "b": 9.048, "c": 10.871, "alpha": 68.06, "beta": 74.51, "gamma": 67.91}, "sites": [["C", "2i", 0.2351, 0.1628, 0.1956], ["C", "2i", 0.2401, 0.0813, 0.1105], ["C", "2i", 0.2491, 0.3281, 0.1486], ["C", "2i", 0.2573, 0.1594, 0.9715], ["C", "2i", 0.2529, 0.4098, 0.0067], ["C", "2i", 0.2515, 0.5785, 0.9512], ["C", "2i", 0.2509, 0.6662, 0.0299], ["C", "2i", 0.2598, 0.3218, 0.9213], ["C", "2i", 0.2614, 0.4223, 0.2242], ["C", "2i", 0.2599, 0.5857, 0.1673], ["H", "2i", 0.0862, 0.1398, 0.3922], ["H", "2i", 0.1836, 0.9606, 0.3561], ["H", "2i", 0.1628, 0.3148, 0.4277], ["H", "2i", 0.2276, 0.9556, 0.1524], ["H", "2i", 0.2487, 0.7958, 0.9855], ["H", "2i", 0.2502, 0.6376, 0.8441], ["H", "2i", 0.2627, 0.0934, 0.9048], ["H", "2i", 0.2646, 0.387, 0.8145], ["H", "2i", 0.2689, 0.6511, 0.2303], ["H", "2i", 0.3054, 0.4325, 0.4011], ["H", "2i", 0.3432, 0.0364, 0.3792], ["H", "2i", 0.4199, 0.243, 0.3794], ["N", "2i", 0.2108, 0.0717, 0.3385], ["N", "2i", 0.2894, 0.3469, 0.3657], ["I", "2i", 0.2177, 0.6508, 0.5277], ["I", "2i", 0.2739, 0.0059, 0.6737]], "relaxed_in": "r²SCAN+rVV10", "starting_structure": "a measured one from the Crystallography Open Database"}, "values": {"electron_mass_mₑ": 6.0, "electron_masses_by_direction_mₑ": {"at 7° from a": 3.1, "at 15° from b": 7.4, "at 2° from the normal to the ab plane": 26}, "electron_density_of_states_mass_mₑ": 7.0, "effective_density_of_conduction_states_at_300_K_per_cm3": 4.6e+20, "conduction_bottom_at": "near k = (0.41, −0.2, 0.41)", "distance_to_the_next_conduction_band_eV": 0.26, "hole_mass_mₑ": 5.7, "hole_masses_by_direction_mₑ": {"at 19° from the normal to the bc plane": 2.1, "at 16° from b": 23, "at 2° from the normal to the ab plane": "over 50"}, "hole_density_of_states_mass_mₑ": 10, "effective_density_of_valence_states_at_300_K_per_cm3": 8.2e+20, "valence_top_at": "near k = (0.17, 0.47, 0.22)", "distance_to_the_next_valence_band_eV": 0.01}, "ground_state": {"method": "r²SCAN+rVV10", "program": "dft", "energy_above_hull_meV_per_atom": 164, "magnetic_order": "none"}, "notes_on_the_results": {"notes": ["Holes, whose edge lies at a point near k = (0.17, 0.47, 0.22): 2.10 mₑ at 19° from the normal to the bc plane, 22.6 at 16° from b and 100 at 2° from the normal to the ab plane, with a harmonic mean of 5.66. Their density-of-states mass, with all bands and valleys, is 10.2 mₑ. At the edge's own wavevector, the next band lies 0.13 eV lower. Among the states within 0.1 eV of the edge, that vertical distance falls to about 0.01 eV."], "on_the_method": {"known_error": "We have no test on crystals of molecules or on bands as narrow as its electrons' and holes', whose masses depend strongly on the functional, and whose real carriers often hop as small polarons."}}, "run_times": {"this_property": ["r²SCAN+rVV10 single point with band energies, 6 runs (52 atoms, 18 k-points): from 9 s (bands at 2 k-points) to 85 s (bands at 320 k-points) on 16 vCPUs, summing to 3.9 min.", "BoltzTraP2, band interpolation and Boltzmann transport (52 atoms, 8 bands, 586 irreducible k-points): 9 s on 4 vCPUs (Intel Xeon).", "Together these used 64 vCPU-minutes."]}}